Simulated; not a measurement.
{"formula": "NaMo6Se8", "space_group": "R-3", "property": "Bader charges", "method": {"name": "r²SCAN, with Bader's analysis of the density", "program": "our DFT code", "known_error": "In our tests on over 100 crystals, our DFT code's and VASP's mean charges of an element differed by 0.01 e in the median, and by about 0.3 e at most, in perchlorates, where our DFT code's match a calculation with all the electrons."}, "notes": ["Sites are numbered by element in the order of the structure's list, and are given only where an element's atoms differ by 0.05 e or more.", "A Bader charge is not an oxidation state: in a salt it's usually smaller, and in an alloy it also counts how the atoms share the space.", "Our own script averages the atoms' charges, and gives any maximum of the density on a bond between two like atoms of a non-metal or metalloid to those atoms.", "Electrons between the atoms, as in an electride, count as an atom's unless the density has a maximum there."], "structure": {"cell": {"a": 9.705, "c": 11.82}, "sites": [["Na", "3a", 0, 0, 0], ["Mo", "18f", 0.0142, 0.1646, 0.406], ["Se", "6c", 0, 0, 0.2365], ["Se", "18f", -0.0088, 0.6262, 0.7491]], "relaxed_in": "r²SCAN", "starting_structure": "a measured one from the Crystallography Open Database"}, "values": {"mean_charges_e": {"Na": 0.88, "Mo": 0.87, "Se": -0.76}, "charges_of_unlike_sites_e": {"Se1": -0.7, "Se2": -0.78}, "mean_basin_volumes_Å3": {"Na": 10.2, "Mo": 14.1, "Se": 28.3}}, "ground_state": {"method": "r²SCAN", "program": "our DFT code", "energy_above_hull_meV_per_atom": 20, "magnetic_order": "none"}, "run_times": {"this_property": ["Our DFT code, r²SCAN single point with Bader charges (15 atoms, 250 k-points): 18 s on 16 vCPUs (AMD EPYC)."]}}